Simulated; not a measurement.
{"formula": "Cu9Au2Zn", "space_group": "P4/mmm", "property": "optical response and colour of a metal", "method": {"name": "r²SCAN", "program": "dft", "known_error": "In our tests on 21 metals, its reflectance near 633 nm missed the measured one by 4 percentage points in the median, but by 19 to 28 in copper, TiN and AuAl₂, and in an earlier test by 38 in VN."}, "notes": ["The spectrum is that of independent particles, without local fields or spin–orbit coupling. The free electrons' damping isn't calculated, but taken as 0.1 eV. The transitions between bands are smeared by 0.1 eV, and their lifetimes, which would smooth peaks and dips, are left out.", "A reflectance is a flat surface's at normal incidence, and the colour is that of its mirror reflection in daylight. They and ε are means over polarisations. The film is free-standing and has that mean ε, and the sunlight is AM1.5G. The sphere is far smaller than the wavelength, and a value for a range is a mean over photon energy.", "r²SCAN puts the filled d bands of Cu too high, so any transitions from them begin too low, in a true metal by some tenths of an eV.", "The lowest plasmon is taken as the first energy at which ε₁ rises through zero with an ε₂ under 2, or under 5 if that zero is sharp."], "structure": {"cell": {"a": 3.703, "c": 11.09}, "sites": [["Cu", "1a", 0, 0, 0], ["Cu", "2e", 0, 0.5, 0.5], ["Cu", "2g", 0, 0, 0.3282], ["Cu", "4i", 0, 0.5, 0.1582], ["Au", "2h", 0.5, 0.5, 0.33], ["Zn", "1c", 0.5, 0.5, 0]], "relaxed_in": "r²SCAN", "starting_structure": "a calculated one from the Alexandria database"}, "values": {"unscreened_plasma_energy_of_free_electrons_eV": 8.08, "least_unscreened_plasma_energy_over_polarisations_eV": 8.03, "polarisation_of_plasmon_and_onset": "none, as they are those of the mean ε", "lowest_plasmon_eV": null, "interband_onset_eV": null, "reflectance_percent": {"450 nm": 55, "550 nm": 66, "633 nm": 77, "650 nm": 81}, "permittivity_at_633_nm": {"ε1": -11, "ε2": 6.3}, "interband_ε2": {"0.5 eV": 69, "0.75 eV": 24, "1 eV": 9.3, "1.25 eV": 4.5, "1.5 eV": 2.5, "2 eV": 5.8, "3 eV": 6.7, "5 eV": 5.7}, "plasmonic_quality_−ε1/ε2_at_633_nm": 1.8, "colour_CIELAB": {"L*": 86, "a*": 3, "b*": 11, "C*": 12}, "sunlight_absorbed_by_an_opaque_piece_percent": 19, "daylight_through_a_10_nm_film_percent": 43, "width_of_hyperbolic_range_eV": 0.0, "absorption_of_a_small_sphere_in_water_um2_per_um3": {"400 to 700 nm": 29, "700 to 1350 nm": 0.94}, "mean_interband_ε2_from_800_to_2500_nm": 17}, "ground_state": {"method": "r²SCAN", "program": "dft", "energy_above_hull_meV_per_atom": 9, "magnetic_order": "none"}, "notes_on_the_results": {"notes": ["The free electrons' plasma energy is 8.08 eV (8.0 across c and 8.2 along c). The mean ε₁ first rises through zero at 9.26 eV, but with an ε₂ of 2.3 that is too damped to count as a plasmon. With such a loss a zero counts only if its width is under a fifth of its energy, and this one's width is more than that energy. The mean ε has no plasmon up to 22 eV.", "Up to 8 eV, the mean ε₂ of the transitions between bands has a local peak of 7.5 at 3.6 eV. It is already over 1 at 0.3 eV, the lowest energy that is looked at, so no onset is given.", "The absorption of a small sphere of it in water has no strong, clear peak between 0.5 and 5 eV, but rises to 84 μm² per μm³ by 5 eV. The sphere's plasmon needs ε₁ near −3.5 and a small ε₂."]}, "run_times": {"this_property": ["r²SCAN single point with independent-particle optics (12 atoms, 392 k-points, 164 bands, k·p interpolation between the k-points): 2.3 min on 4 vCPUs (AMD EPYC)."]}}